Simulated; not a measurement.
{"formula": "Ba6PtZn", "space_group": "P-31c", "property": "electric field gradients and quadrupole couplings", "method": {"name": "r²SCAN", "program": "dft", "known_error": "These runs use the DFT code's usual PAW data, as the ground state did."}, "notes": ["The gradients are for atoms at rest. Vzz is the tensor's principal value of largest size. A coupling is the size of eQVzz/h, for the isotope's tabulated quadrupole moment Q (Stone, IAEA, INDC(NDS)-0833, 2021).", "Spin–orbit coupling is left out, which can move the gradients at and beside Pt. In our tests it moved some heavy elements' by next to nothing, and Bi's in Bi₂Se₃ by over half.", "We haven't compared a gradient at Pt with measurement, so the known error doesn't cover it.", "The gradients are those of the magnetic state, whose order, uneven filling of the orbitals or slight distortion can give a site a gradient or an asymmetry that the structure's symmetry forbids. Where it makes a site's atoms differ, the largest is given. An NQR line leaves out the hyperfine field of that order, which would split it.", "The remaining notes are on the crystal's structure and ground state.", "r²SCAN can give a metal moments that are too large, or that the real one lacks, and can choose the wrong order."], "caution": "Some of these results are doubtful; see the notes after them.", "structure": {"cell": {"a": 8.004, "c": 15.318}, "sites": [["Ba", "12i", 0.0027, 0.3199, 0.6202], ["Pt", "2b", 0, 0, 0], ["Zn", "2c", "1/3", "2/3", 0.25]], "relaxed_in": "r²SCAN", "starting_structure": "a calculated one from the Alexandria database"}, "values": {"sites": {"Ba": {"Vzz_1e21_V_per_m2": -7.71, "asymmetry": 0.35, "isotope": "137Ba", "quadrupole_coupling_size_MHz": 44.0, "highest_NQR_line_MHz": 22.5}, "Pt": {"Vzz_1e21_V_per_m2": 0.71, "asymmetry": 0.0, "Vzz_axis": "along c"}, "Zn": {"Vzz_1e21_V_per_m2": 0.67, "asymmetry": 0.0, "isotope": "67Zn", "quadrupole_coupling_size_MHz": 1.96, "highest_NQR_line_MHz": 0.589}}}, "ground_state": {"method": "r²SCAN", "program": "dft", "energy_above_hull_meV_per_atom": null, "magnetic_order": "ferromagnetic", "kind_of_order_is_decided_in_this_method": false}, "notes_on_the_results": {"notes": ["The gradient at Pt is what is left of large parts that cancel.", "At Ba and Zn, a coarser mesh of k-points may change the gradient by up to a quarter, or by 0.04 × 10²¹ V/m² where it is small.", "The remaining notes are on the crystal's structure and ground state.", "The magnetic order is undecided, since no order with opposed spins was tried.", "We don't give the energy above the hull, which is in doubt."]}, "run_times": {"this_property": ["r²SCAN single point with electric field gradients (16 atoms, 320 k-points, spin-polarised): 4.2 min on 16 vCPUs (Intel Xeon).", "r²SCAN single point with electric field gradients on a coarser k-mesh as a check (16 atoms, 144 k-points, spin-polarised): 76 s on 16 vCPUs (Intel Xeon).", "Together these used 87 vCPU-minutes."]}}